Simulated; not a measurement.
{"formula": "BaRh2Bi2", "space_group": "Fddd", "property": "orbital make-up of the electronic states", "method": {"name": "r²SCAN+rVV10, with Löwdin's projections of the states", "program": "our DFT code", "known_error": "In our tests on 61 crystals, our DFT code and VASP agreed within 0.05 eV on a centre and 1 point on a share nine times in ten, but another choice of orbitals often changes a share by 10 to 60% of itself, and typically moves a centre by 0.1 eV, or by 0.3 for an early metal's d and 0.7 for a metal's p."}, "notes": ["Our DFT code projects the states on free atoms' orbitals, made orthogonal by Löwdin's method, and our own script averages over energy, so counts and shares are approximate.", "A shell's centre is the mean energy of the middle 80% of its filled states, over all its element's atoms, and its marks are the means around their 10% and 90% points. Its count includes its share of the bonds, so a formally empty shell has one too.", "Energies are from the Fermi level, and states are counted down to −12 eV, or −17 for Ba 5p, Bi 6s and Bi 6p. A shell may have gaps between its marks, so its centre is a mean and needn't be a level. Weight in a distant band can pull a mark far out, and the centre too.", "Densities of states are of both spins, and are converged to about 5%, except beside narrow peaks and in dips. Those at the Fermi level are averaged over about 0.1 eV, so beside a steep edge they take in its tail.", "The rest of the states lies in shells that aren't named, such as most elements' outer s, or in no orbital, as between the atoms. Most metals' empty p shells aren't projected on, so their neighbours' counts and shares take in part of that weight.", "The empty d shell of Ba is projected on for the shares, and not for the counts.", "The d shell of Ba is wide enough to take in part of the neighbours' states, so its weight at the Fermi level can be too high.", "These states are calculated without spin–orbit coupling, which would split Ba 5p and Bi 6p."], "structure": {"origin_choice": 2, "cell": {"a": 6.371, "b": 11.731, "c": 14.035}, "sites": [["Ba", "8a", 0.125, 0.125, 0.125], ["Rh", "16g", 0.125, 0.125, 0.5243], ["Bi", "16f", 0.125, 0.4333, 0.125]], "relaxed_in": "r²SCAN+rVV10", "starting_structure": "a calculated one from the Alexandria database"}, "values": {"filled_shells": {"Ba 5p": {"electrons_per_atom": 6.0, "centre_eV": -13.79, "lower_mark_eV": -14.0, "upper_mark_eV": -13.3}, "Rh 4d": {"electrons_per_atom": 8.6, "centre_eV": -2.2, "lower_mark_eV": -4.0, "upper_mark_eV": -0.8}, "Bi 6s": {"electrons_per_atom": 1.7, "centre_eV": -11.38, "lower_mark_eV": -12.2, "upper_mark_eV": -7.9}, "Bi 6p": {"electrons_per_atom": 3.5, "centre_eV": -3.25, "lower_mark_eV": -5.0, "upper_mark_eV": -0.7}}, "states_at_the_fermi_level_per_eV_per_atom": 0.68, "mean_states_per_eV_per_atom_in_ranges_from_the_fermi_level": {"−1.5 to 0 eV": 0.83, "−0.3 to 0 eV": 0.66, "0 to 0.3 eV": 0.72, "0 to 1.5 eV": 0.51}, "shares_at_the_fermi_level_percent": {"Rh 4d": 54, "Bi 6p": 26, "Ba 5d": 12, "Bi 6s": 3, "the rest": 5}, "states_at_the_fermi_level_per_eV_per_atom_of_its_element": {"Ba 5d": 0.42, "Rh 4d": 0.92, "Bi 6s": 0.055, "Bi 6p": 0.44}}, "ground_state": {"method": "r²SCAN+rVV10", "program": "our DFT code", "energy_above_hull_meV_per_atom": 76, "magnetic_order": "none"}, "notes_on_the_results": {"notes": ["Within 1.5 eV of the Fermi level the density of states, per eV and atom and averaged over about 0.1 eV, is highest (1.77) at −1.45 eV. It stays above half of that from −2.23 to −1.23 eV, which reaches beyond those 1.5 eV. Within 1.5 eV of the Fermi level it is lowest (0.38) at +1.30 eV.", "The remaining notes are on the crystal's structure and ground state.", "Another structure of this formula, one from Alexandria in space group P2_1/m, lies 59 meV per atom below the crystal."]}, "run_times": {"this_property": ["Our DFT code, r²SCAN+rVV10 single point with density of states, 2 runs (10 atoms, 7×7×7 k-mesh, 13×13×13 k-mesh for the density of states): 62 s to 1.7 min each on 16 vCPUs (Intel Xeon).", "Of these, the runs added for the analysis of the shells (methods run: r²SCAN+rVV10) used 17 vCPU-minutes.", "Of these, the runs added for the analysis of the Fermi level (methods run: r²SCAN+rVV10) used 27 vCPU-minutes.", "A calculation may also rest on runs that weren't added for it."]}}